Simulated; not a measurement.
{"formula": "Ta2PdAl3", "space_group": "P6_3/mmc", "property": "optical response and colour of a metal", "method": {"name": "r²SCAN", "program": "dft", "known_error": "In our tests on 21 metals, its reflectance near 633 nm missed the measured one by 4 percentage points in the median, but by 19 to 28 in copper, TiN and AuAl₂, and in an earlier test by 38 in VN."}, "notes": ["The spectrum is that of independent particles, without local fields or spin–orbit coupling. The free electrons' damping isn't calculated, but taken as 0.1 eV. The transitions between bands are smeared by 0.1 eV, and their lifetimes, which would smooth peaks and dips, are left out.", "A reflectance is a flat surface's at normal incidence, and the colour is that of its mirror reflection in daylight. They and ε are means over polarisations. The film is free-standing and has that mean ε, and the sunlight is AM1.5G. The sphere is far smaller than the wavelength, and a value for a range is a mean over photon energy.", "The lowest plasmon is taken as the first energy at which ε₁ rises through zero with an ε₂ under 2, or under 5 if that zero is sharp. The strongest peak of energy loss can lie far higher. Over 8 eV ε₁ often grazes zero, so the plasmon can be many eV wide, and another zero could have counted. Its energy hasn't been tested against measurement."], "structure": {"cell": {"a": 5.175, "c": 7.96}, "sites": [["Ta", "4f", "1/3", "2/3", 0.0707], ["Pd", "2a", 0, 0, 0], ["Al", "6h", 0.8291, 0.6582, 0.25]], "relaxed_in": "r²SCAN", "starting_structure": "a calculated one from the Open Quantum Materials Database"}, "values": {"unscreened_plasma_energy_of_free_electrons_eV": 3.06, "least_unscreened_plasma_energy_over_polarisations_eV": 2.43, "polarisation_of_plasmon_and_onset": "along c", "lowest_plasmon_eV": 19.93, "interband_onset_eV": null, "reflectance_percent": {"450 nm": 51, "550 nm": 50, "633 nm": 52, "650 nm": 51}, "permittivity_at_633_nm": {"ε1": 3.6, "ε2": 20}, "interband_ε2": {"0.5 eV": 56, "0.75 eV": 46, "1 eV": 40, "1.25 eV": 35, "1.5 eV": 26, "2 eV": 20, "3 eV": 14, "5 eV": 9.6}, "colour_CIELAB": {"L*": 77, "a*": 0, "b*": 0, "C*": 0}, "sunlight_absorbed_by_an_opaque_piece_percent": 44, "daylight_through_a_10_nm_film_percent": 23, "width_of_hyperbolic_range_eV": 0.0, "absorption_of_a_small_sphere_in_water_um2_per_um3": {"400 to 700 nm": 14, "700 to 1350 nm": 4.6}, "mean_interband_ε2_from_800_to_2500_nm": 40}, "ground_state": {"method": "r²SCAN", "program": "dft", "energy_above_hull_meV_per_atom": 0, "magnetic_order": "none"}, "notes_on_the_results": {"notes": ["The free electrons' plasma energy is 3.06 eV (2.4 across c and 4.0 along c). The plasmon is given for light polarised along c, where the crystal conducts best. That polarisation's ε₁ first rises through zero at 2.09 eV, but with an ε₂ of 19 that is too damped to count as a plasmon. The lowest zero that is sharp, or has little loss, is the plasmon at 19.93 eV.", "Up to 8 eV, the mean ε₂ of the transitions between bands has a local peak of 57 at 0.5 eV. For light polarised along c, the ε₂ of the transitions between bands is already over 1 at 0.3 eV, the lowest energy that is looked at, so no onset is given. A clear window, in which it stays under 1 just above the plasmon, is looked for only where the plasmon lies under 5 eV.", "At 633 nm, by axis, ε is 5.6 + 20i across c and −0.50 + 21i along c. Depending on the polarisation, it reflects 50% across c and 55% along c, a contrast of 5 points.", "The absorption of a small sphere of it in water has no strong, clear peak between 0.5 and 5 eV, but rises to 48 μm² per μm³ by 5 eV. The sphere's plasmon needs ε₁ near −3.5 and a small ε₂.", "From 0.31 eV to 2.08 eV, ε₁ is negative for one polarisation and positive for another, and that is the widest of several such stretches. But to count as hyperbolic it has to be larger in size than ε₂ in both, and no such range is 0.05 eV wide. Within that stretch it comes nearest at 0.84 eV, where ε is 24 + 38i across c and −26 + 56i along c."]}, "run_times": {"this_property": ["r²SCAN single point with independent-particle optics (12 atoms, 486 k-points, 87 empty bands): 20 min on 4 vCPUs (AMD EPYC)."]}}